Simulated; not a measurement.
{"formula": "CrV3O10", "space_group": "P-4m2", "property": "relaxed structure and formation energy", "method": {"name": "r²SCAN+U+rVV10 (U = 1 eV on Cr and 1 eV on V)", "program": "dft", "known_error": "On oxides and halides with a U in our tests, it missed measured formation enthalpies by 0.03 eV per atom and volumes by 2% on average. Its competing phases and elements may have used any of our builds. Put on one zero, their energies agreed within 0.13 meV per atom in nine of ten, but about one magnetic run in fifty ended in another state."}, "notes": ["A learned potential took the relaxation's first steps, and DFT finished it. No distortion of lower symmetry was looked for, except any that an order of spins or orbitals brings, so the crystal may be unstable against one.", "The hull is built from a list of measured and predicted phases of these elements, in the same method. Most of those were relaxed by a learned potential and then loosely by DFT, which in a few left the potential's cell as it was.", "The energies of the metals with a U, and of O₂, F₂ and Cl₂, each have a shift that is fitted to measured formation enthalpies.", "The states at the Fermi level are averaged over about 0.1 eV.", "A label such as V1 counts that element's sites, in the structure's order.", "The formation energy is relative to Cr's fitted energy, V's fitted energy and O₂'s fitted energy.", "r²SCAN+U+rVV10 can choose the wrong magnetic order, or give one to a crystal that really has none."], "caution": "Some of these results are doubtful; see the notes after them.", "values": {"formation_energy_eV_per_atom": -2.067, "energy_above_hull_meV_per_atom": 84, "band_gap_eV": 0.0, "states_at_fermi_level_per_eV_per_atom": 0.22, "unenhanced_sommerfeld_coefficient_mJ_per_K2_per_mol_of_atoms": 0.51, "density_g_per_cm3": 3.53, "volume_Å3_per_atom": 12.25, "magnetic_order": "ferromagnetic", "kind_of_order_is_decided_in_this_method": true, "net_moment_μB_per_formula_unit": 1.0, "dimensions_of_bonding": 2, "is_polar": false, "nearest_neighbours_Å": {"V–O": 1.59, "Cr–O": 1.67}, "neighbours": {"Cr": "4 O at 1.67 Å [CrO₄ tetrahedron]", "V1": "4 O at 1.71 Å [VO₄ tetrahedron]", "V2": "5 O (1 at 1.59, 2 at 1.87 and 2 at 1.91 Å) [VO₅ square pyramid; 1 more O at 2.50 Å]", "O1": "1 V at 1.59 Å", "O2": "1 Cr at 1.67 Å and 1 V at 1.91 Å (Cr–O–V 134°)", "O3": "2 V at 1.71 and 1.87 Å (134° apart)"}, "shortest_distances_of_other_pairs_Å": {"Cr–V": 3.29, "V–V": 3.29}, "lowest_mixture_of_other_formulas": [{"formula": "V2O5", "space_group": "P4/n", "share_of_atoms": 0.75, "formation_energy_eV_per_atom": -2.272, "structure_is_from": "our own calculations"}, {"formula": "CrO2", "space_group": "P4_2/mnm", "share_of_atoms": 0.214, "formation_energy_eV_per_atom": -2.087, "structure_is_from": "the Materials Project"}, {"formula": "O2", "share_of_atoms": 0.036}], "energy_above_that_mixture_meV_per_atom": 84}, "structure": {"cell": {"a": 6.481, "c": 4.084}, "sites": [["Cr", "1a", 0, 0, 0], ["V", "1b", 0.5, 0.5, 0], ["V", "2g", 0, 0.5, 0.1415], ["O", "2g", 0, 0.5, 0.7526], ["O", "4j", 0.2114, 0, 0.7663], ["O", "4k", 0.2821, 0.5, 0.2365]], "relaxed_in": "r²SCAN+U+rVV10 (U = 1 eV on Cr and 1 eV on V)", "before_relaxation": {"source": "a calculated one from the Alexandria database", "space_group": "P-4m2", "cell": {"a": 6.584, "c": 4.568}, "sites": [["Cr", "1a", 0, 0, 0], ["V", "1b", 0.5, 0.5, 0], ["V", "2g", 0, 0.5, 0.1175], ["O", "2g", 0, 0.5, 0.7643], ["O", "4j", 0.2165, 0, 0.7866], ["O", "4k", 0.2814, 0.5, 0.2155]]}}, "notes_on_the_results": {"notes": ["Through its 4 O, Cr shares corners with 4 V. Through its 4 O, V1 shares corners with 4 V (V–O–V 134°). Through its 5 O, V2 shares corners with 2 Cr and 2 V (V–O–V 134°).", "The strongest bonds, judged by their lengths, form layers, and the shortest contact between those is V–O at 2.50 Å. The longer bonds between the layers would make it count as three-dimensional if all were about 0.1 Å shorter, so calling it layered says little about how firmly the layers hold.", "Another structure of this formula, one from the Materials Project in space group I-42m, lies 13 meV per atom below the crystal. That structure has a formation energy of −2.080 eV per atom and 12.3 Å³ per atom, and is listed with 14 atoms in its primitive cell. On its own mesh of k-points, that structure's gap is 0.8 eV in r²SCAN+U+rVV10 (a full calculation may find another magnetic order, and a gap that differs by about 1 eV).", "The V₂O₅ in the mixture lies 12 meV per atom below a measured form, which is in space group Pmmn (COD 2020756).", "The Cr ions lie on a symmetry axis and, by a rough count from the net moment, may have their d level partly filled. Uniform strains that split it led to no clearly lower state, but no run started from a Jahn–Teller distortion that alternates from ion to ion. So r²SCAN+U+rVV10 could have missed a gap that needs such a distortion, or an order of the orbitals or charges.", "Occupations of the d shells' natural orbitals, out of 1 for each spin, with U = 1 eV on Cr and 1 eV on V: Cr, majority 0.67, 0.60, 0.43, 0.41 × 2 and minority 0.40, 0.37 × 2, 0.34, 0.30; V1, majority 0.37, 0.35, 0.33 × 2, 0.28 and minority 0.35, 0.32 × 2, 0.28, 0.27; V2, majority 0.39, 0.37, 0.35, 0.31 × 2 and minority 0.37, 0.32, 0.29, 0.28, 0.18.", "The electrons with a U may settle in several states, and this is the lowest that a search found in this cell.", "Its Fermi level lies about 0.6 eV above a gap of about 0.7 eV, with 1 electron between them for every 14 atoms.", "The crystal comes out as a metal with its U, which suits insulators: a U favours moments, and an order of charges or orbitals that would open a gap can be missed."]}, "run_times": {"relaxation_and_ground_state": ["The learned potential PET-OMat, first guess at the structure, which DFT may not use (14 atoms): 8 s on 4 vCPUs (AMD EPYC).", "r²SCAN+U+rVV10 single point, 24 runs (14 atoms): from 11 s (160 k-points, light settings) to 29 s (200 k-points, spin-polarised, light settings) on 4 vCPUs (AMD EPYC), summing to 8.7 min.", "r²SCAN+U+rVV10 single point, 17 runs (spin-polarised): from 11 s (14 atoms, 175 k-points, light settings) to 56 s (28 atoms, 96 k-points, light settings) on 16 vCPUs (AMD EPYC), summing to 6.1 min.", "r²SCAN+U+rVV10 search for the lowest filling of the orbitals, 2 runs (14 atoms, 16 k-points, spin-polarised, light settings): 20 s to 3.4 min each on 4 vCPUs (AMD EPYC).", "r²SCAN+U+rVV10 relaxation, 8 runs (spin-polarised): from 26 s (14 atoms, 216 k-points, 5 steps) to 2.0 min (28 atoms, 5×5×5 k-mesh, 8 steps) on 16 vCPUs (AMD EPYC), summing to 7.6 min.", "r²SCAN+U+rVV10 single point with band energies, 2 runs (14 atoms, 504 k-points, spin-polarised): 18 s (bands at 3 k-points) and 28 s (bands at 139 k-points) on 16 vCPUs (AMD EPYC).", "Together these used 4.7 vCPU-hours."]}}